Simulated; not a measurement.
{"material": "Pm-3m VIr₃(111) on P-6m2 MoP(0001)", "family": "joints between two conductors", "design": {"substrate": "MoP", "film": "VIr3", "fit": 1}, "method": "One abrupt interface between two stoichiometric slabs in vacuum, at 0 K, with the film strained to the substrate. Indices are on the axes of each space group's standard setting. Each crystal was relaxed beforehand in r²SCAN+rVV10 in VASP. The learned potential PET-MAD ranked its faces and endings, and with D3 chose the arrangement, and but for magnetic metals and some other magnets set the film's thinning and inner displacements and each slab's far face, which DFT holds as they are. r²SCAN+rVV10 in our DFT code (PAW, 480 eV, dipole correction) relaxed up to 6 Å on each side of the interface, and the same atoms of each slab alone, for up to three pairs of endings. The values are those of the pair with the highest work of separation less the cost of its two cuts, which is the potential's less what the bare slabs gain in DFT.", "check_against_measurements": {"summary": "The works were compared with published values for 30 pairs. The 6 pairs of solid elements, whose values rest on estimated surface energies, were 0.27 J/m² off (root mean square), but the 24 of a metal on a carbide, nitride or boride, mostly measured as liquid drops and then raised by 28% (the median by which the solid metals' calculated surface energies exceed their liquids' measured surface tensions), were 1.3 J/m² too high on average, and their differences hardly beat predicting none (1.15 against 1.26 J/m²). The work functions of 41 faces, nearly all of elements, were 0.31 eV off, and 0.11 eV too low on average. Works between other compounds, and the distance, are unchecked. About a fifth of the library was added after this comparison: most of its magnets, ordered alloys and semimetals, every crystal of over 24 atoms, and those with Pr, Nd or a noble gas.", "properties": {"work of separation": {"bar": "missed, with an error in a change of 1.18 J/m², against a bar of 0.45 and 1.44 for predicting no change", "least_change_taken_as_resolved": "1.45 J/m²"}, "contact potential": {"bar": "missed, with an error in a change of 0.41 eV, against a bar of 0.30 and 0.82 for predicting no change", "least_change_taken_as_resolved": "0.45 eV"}}}, "warnings": ["Nothing tests how far the two crystals would react in time, or whether this interface could be grown. Other faces, endings or oxygen contents can give very different values."], "substrate": {"formula": "MoP", "space_group": "P-6m2", "lattice_lengths_A": [3.229, 3.229, 3.18], "face": "(0001)", "cells_in_the_ending": 1, "outer_planes_before_relaxing": "Mo, P at 1.6 Å", "on_the_relaxed_bare_face": "each element's outermost atom lies at a depth of 0.0 Å for Mo and 1.4 Å for P", "bare_work_function_eV": 4.23}, "film": {"formula": "VIr3", "space_group": "Pm-3m", "lattice_lengths_A": [3.8, 3.8, 3.8], "face": "(111)", "cells_in_the_ending": 1, "outer_planes_before_relaxing": "VIr₃, VIr₃ at 2.2 Å", "on_the_relaxed_bare_face": "each element's outermost atom lies at a depth of 0.0 Å for Ir and 0.1 Å for V", "note": "The lattice lengths are the unstrained crystal's, and the bare levels the strained film's.", "bare_work_function_eV": 5.33}, "fit": "1 cell of VIr₃(111) on 3 of MoP(0001), with [1-10] along [1-100], in 27.1 Å² and 48 atoms; the film is strained by +4.1% and +4.1% in the plane and −1.5% along its normal", "values": {"work_of_separation_J_per_m2": 5.68, "shortest_distance_across_A": 2.5, "contact_potential_eV": 1.1}, "standard_errors": {}, "definitions": {"work_of_separation_J_per_m2": "The energy to part the interface into two relaxed slabs, with the film still strained.", "shortest_distance_across_A": "The shortest distance between an atom of the substrate and one of the film.", "contact_potential_eV": "The film's work function less the substrate's, on the bare faces that join."}, "search": ["the learned potential PET-MAD, with D3's dispersion, relaxed 32 placings of 2 pairs of endings, and has a work of separation of 5.90 J/m² for this one", "MoP ends, before relaxing and in one cell of its face, in Mo, P at 1.6 Å", "VIr₃ ends, before relaxing and in one cell of its face, in VIr₃, VIr₃ at 2.2 Å"], "other_endings": [], "bonding": "shortest distance across 2.50 Å (V–Mo, the film's atom first); contacts within 1.17 times their covalent radii and 0.7 Å of both atoms' shortest: V–Mo 3.7 per nm² at 2.50 Å, Ir–Mo 33.2 per nm² at 2.51–3.20 Å", "structure": {"cell_A": [[0.0, 5.593, 0.0], [-4.844, -2.797, 0.0], [0.0, 0.0, 38.4]], "symbols": "P Mo P Mo P Mo P Mo P Mo P Mo P Mo P Mo P Mo P Mo P Mo P Mo V Ir Ir Ir V Ir Ir Ir V Ir Ir Ir V Ir Ir Ir V Ir Ir Ir V Ir Ir Ir", "substrate_atoms": 24, "positions_from_the_learned_potential_A": [[-3.23, 1.86, 7.2], [-3.23, -0.0, 8.79], [-3.23, 1.86, 10.38], [-3.23, 0.0, 11.97], [-3.23, 1.86, 13.56], [-3.23, -0.01, 15.14], [-3.22, 1.8, 16.76], [-3.24, -0.14, 18.35], [-4.84, -0.93, 7.2], [-0.0, 5.59, 8.79], [-4.84, -0.93, 10.38], [0.0, 0.0, 11.97], [-0.01, 1.87, 13.56], [-4.84, 2.8, 15.14], [-0.04, 1.88, 16.77], [-4.7, 2.83, 18.28], [-1.61, 4.66, 7.2], [-1.62, 2.79, 8.79], [-1.61, 4.66, 10.38], [-1.61, 2.8, 11.97], [-1.61, 4.66, 13.56], [-1.62, 2.8, 15.15], [-1.58, -0.89, 16.76], [-1.74, 2.9, 18.28], [-0.0, 0.79, 31.12], [-2.4, -0.66, 31.2], [-2.39, 2.25, 31.2], [-0.07, 3.59, 31.2], [-1.63, 3.59, 29.19], [-4.04, 2.19, 29.12], [-4.04, -0.6, 29.12], [-1.63, 0.79, 29.12], [-3.22, 0.79, 26.88], [-0.81, 2.18, 26.94], [-0.81, 5.0, 26.94], [-3.25, 3.59, 26.94], [-4.83, -2.0, 24.84], [-2.42, -0.59, 24.78], [-2.45, 2.21, 24.78], [-0.01, 3.6, 24.79], [-1.53, 3.43, 22.59], [-4.12, 2.22, 22.64], [-4.01, -0.58, 22.63], [-1.61, 0.83, 22.62], [-3.22, 0.98, 20.59], [-0.69, 2.11, 20.43], [-1.0, 4.94, 20.46], [-3.23, 3.54, 20.47]], "relaxed_positions_A": [[-3.23, 1.86, 7.2], [-3.23, -0.0, 8.79], [-3.23, 1.86, 10.38], [-3.23, 0.0, 11.97], [-3.23, 1.86, 13.56], [-3.23, -0.0, 15.15], [-3.21, 1.79, 16.79], [-3.22, -0.19, 18.32], [-4.84, -0.93, 7.2], [-0.0, 5.59, 8.79], [-4.84, -0.93, 10.38], [0.0, 0.0, 11.97], [-0.01, 1.87, 13.56], [-4.82, 2.81, 15.14], [-0.06, 1.88, 16.76], [-4.72, 2.84, 18.29], [-1.61, 4.66, 7.2], [-1.62, 2.79, 8.79], [-1.61, 4.66, 10.38], [-1.61, 2.8, 11.97], [-1.61, 4.67, 13.56], [-1.63, 2.81, 15.15], [-1.56, -0.88, 16.73], [-1.72, 2.93, 18.29], [-0.03, 0.77, 31.09], [-2.43, -0.69, 31.18], [-2.42, 2.22, 31.17], [-0.1, 3.56, 31.17], [-1.66, 3.57, 29.17], [-4.07, 2.16, 29.09], [-4.06, -0.63, 29.09], [-1.65, 0.76, 29.09], [-3.25, 0.76, 26.86], [-0.84, 2.16, 26.92], [-0.84, 4.97, 26.92], [-3.27, 3.56, 26.92], [-4.82, -2.02, 24.83], [-2.46, -0.64, 24.75], [-2.49, 2.19, 24.76], [-0.04, 3.56, 24.77], [-1.54, 3.43, 22.59], [-4.15, 2.18, 22.62], [-4.06, -0.58, 22.59], [-1.66, 0.81, 22.61], [-3.22, 0.95, 20.55], [-0.73, 2.06, 20.42], [-1.04, 4.93, 20.44], [-3.26, 3.51, 20.49]], "largest_force_eV_per_A": 0.023}, "run_times": ["structure search with the learned potential PET-MAD and D3 (48 atoms): 156 s on 16 vCPUs (Intel Xeon).", "r²SCAN+rVV10 relaxation of a slab in our DFT code, 3 runs (24 to 48 atoms): 26 to 145 s each on 16 vCPUs (AMD EPYC, Intel Xeon).", "r²SCAN+rVV10 single point of a slab in our DFT code, 3 runs (24 to 48 atoms): 44 to 214 s each on 16 vCPUs (AMD EPYC, Intel Xeon)."]}